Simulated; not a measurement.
{"fragment": "SiCl2F", "formula": "SiCl2F", "face": "δ-Ni₂Si(100)", "about": "Part of a network of reactions for the thermal atomic layer deposition of Ni2Si on itself. The slab was cut from the crystal at rev-vdW-DF2's lattice (a = 5.016, b = 3.715, c = 7.040 Å), and is 6.9 Å thick, with its lowest 44% of atoms held and Ni outermost. In rev-vdW-DF2 it had the lowest surface energy, by only 1 to 3%, of 57 endings of 9 low-index faces that aren't polar, each in its smallest cell, at chemical potentials midway between those of the film's equilibria with its two neighbouring solids. In rev-vdW-DF2's tests of this slab with Cl, CO and an adatom, a finer k-mesh than the energies' moved an energy of adsorption by up to 0.007 eV (0.5%), a wider cell (where the site was the same) by 0.009 eV (0.7%), and more held layers by 0.07 eV (5.0%), where the percentages are of those energies' mean size. The film is taken to be this form of the crystal, though it may grow in another, or be amorphous.", "method": "Plane-wave PAW DFT. rev-vdW-DF2 made the structures and vibrations, from starts that learned potentials proposed, and r²SCAN+rVV10, optB88-vdW and RPBE are single points on those structures. optB88-vdW is close kin to rev-vdW-DF2, so their agreement shows little, and RPBE has no dispersion, so it binds large fragments too weakly. A star marks what is adsorbed. Each fragment is alone in its cell on a clean face, where a film that grows is crowded and rough. Energies are electronic, with no zero-point energy unless they say so. The slab is Ni48Si24, with its lowest 32 atoms held, in a cell of 1.05 nm² by 22.5 Å, with a dipole correction. Its k-mesh is 2×2 shifted for structures and 3×3 for energies, which are extrapolated from a Gaussian smearing of 0.2 eV. Each energy had a search for lower electronic states. rev-vdW-DF2's also tested for a magnet, and the other methods have spin only where it found one. Free molecules and solids were relaxed in rev-vdW-DF2 too, in cells and meshes of their own, and each method has one cutoff for them and the slab. Atoms count as bonded within 1.22 times the sum of their covalent radii plus 0.1 Å, and hollows of different stacking aren't told apart. Wavenumbers are with the slab held still, so by the reduced mass the stretch of a bond to one of its atoms is too low, by up to about half where that atom is much the lighter.", "search": "The learned potential PET-MAD relaxed 112 starts, which were made by docking it at random sites. It then tried 64 changes to the lowest. Another learned potential relaxed 144 more starts. DFT relaxed 5 of the proposed structures.", "known_errors": ["Against 9 binding energies of H, O and small molecules on Ru, Rh and Ir, derived from measurements, the mean absolute error was 0.33 eV (29% of the mean size) in rev-vdW-DF2, 0.49 (43%) in r²SCAN+rVV10, 0.33 (29%) in optB88-vdW and 0.29 (25%) in RPBE. In rev-vdW-DF2, all of them were too strong. RPBE's error is mostly that of NH₃ and two alkanes, which it binds too weakly or not at all. In rev-vdW-DF2, 7 differences between them of over 0.2 eV (0.61 on average) were 25% off, and 100% had the right sign. So rev-vdW-DF2 missed our pass mark (0.2 eV and 25%, with differences under 50% off and 85% right in sign). Trends between faces are barely tested. No measured case had a halogen, a precursor or a large ligand, or was on Mo or a compound.", "A random 75 early fragments were searched again, about three times as hard and from another seed. In rev-vdW-DF2 that found a state over 0.1 eV lower (3% of a mean formation energy) in 6 of them, by at most 0.8 eV. The larger ones among them had had about 50 to 65 starts on PET-MAD, where later ones have 112."], "first_starts_that_became_something_else_on_PET-MAD": {"SiClF* + Cl*": 8, "SiF* + 2 Cl*": 1, "SiCl* + Cl* + F*": 1, "SiCl2* + F*": 1}, "formation_energy_eV": {"reaction": "HF(g) + SiH4(g) + 2 HCl(g) → SiCl2F* + 3.5 H2(g)", "rev-vdW-DF2": -4.31, "r²SCAN+rVV10": -4.54, "optB88-vdW": -4.42, "RPBE": -3.18, "range": "1.36 eV, 33% of their mean size (0.23 eV without RPBE)", "signs": "agree"}, "in_rev-vdW-DF2": {"bonded": "Si to 1 Ni; Cl to 1 Ni (×2)", "bonds_to_the_slab_Å": {"Si2–Ni(s)": [2.17], "Cl3–Ni(s)": [2.31], "Cl4–Ni(s)": [2.45]}, "own_bonds_Å": {"F1–Si2": 1.61, "Si2–Cl3": 2.21, "Si2–Cl4": 2.18}, "bader_charge_e": -0.19, "bader_charges_e": {"F1": -0.85, "Si2": 1.98, "Cl3": -0.65, "Cl4": -0.67}, "work_function_eV": {"clean": 4.95, "with_it": 5.4}, "d_band_centre_of_the_bonded_atoms_when_clean_eV": -1.43, "largest_move_of_a_slab_atom_Å": 0.47, "wavenumbers_cm-1": "52 59 80 115 139 165 183 227 276 380 404 842", "poses_and_their_eV_above_it_on_the_structures_mesh": [["Si to 1 Ni; Cl to 1 Ni (×2)", 0.0], ["Si to 2 Ni; Cl to 1 Ni", 0.01], ["Si to 2 Ni and 1 Si; Cl to 1 Ni (×2)", 0.03], ["Si to 3 Ni; Cl to 1 Ni (×2)", 0.05], ["Si to 2 Ni; Cl to 1 Ni (×2)", 0.05]], "structure_Å": "F1 0.00 0.00 3.41; Si2 0.70 -0.02 1.97; Cl3 2.04 -1.75 2.26; Cl4 2.09 1.65 2.15; Ni(s) -0.21 0.11 0.00; Ni(s) 2.45 -2.34 0.06; Ni(s) 1.59 1.98 -0.23"}, "run_times": ["a search for a fragment's poses with the learned potential PET-MAD (76 atoms): 415 s on 16 vCPUs (AMD EPYC).", "relaxations with a learned potential, and not DFT (76 atoms): 20 s on one shared H100.", "rev-vdW-DF2 relaxation of a slab, 6 runs (72 to 76 atoms): 23 to 459 s each on 16 vCPUs (AMD EPYC, Intel Xeon).", "rev-vdW-DF2 single point on a slab, with a search for lower electronic states, 4 runs (72 to 76 atoms): 21 to 286 s each on 16 vCPUs (AMD EPYC).", "r²SCAN+rVV10 single point on a slab, with a search for lower electronic states, 2 runs (72 to 76 atoms): 89 to 366 s each on 16 vCPUs (AMD EPYC, Intel Xeon).", "optB88-vdW single point on a slab, with a search for lower electronic states, 2 runs (72 to 76 atoms): 32 to 43 s each on 16 vCPUs (AMD EPYC).", "RPBE single point on a slab, with a search for lower electronic states, 2 runs (72 to 76 atoms): 26 to 70 s each on 16 vCPUs (AMD EPYC).", "rev-vdW-DF2 force constants of an adsorbate by finite differences in the DFT code (76 atoms): 285 s on 16 vCPUs (AMD EPYC)."]}